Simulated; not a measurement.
{"fragment": "SiClOCH3", "formula": "SiCH3OCl", "face": "ZrSi₂(021)", "about": "Part of a network of reactions for the thermal atomic layer deposition of ZrSi2 on itself. The slab was cut from the crystal at rev-vdW-DF2's lattice (a = 3.698, b = 14.789, c = 3.674 Å), and is 8.9 Å thick, with its lowest 56% of atoms held and Si outermost. In rev-vdW-DF2 it had the lowest surface energy, by only 2.8%, of 36 endings of 9 low-index faces that aren't polar, each in its smallest cell, at chemical potentials midway between those of the film's equilibria with its two neighbouring solids. In rev-vdW-DF2's tests of this slab with Cl, CO and an adatom, a finer k-mesh than the energies' moved an energy of adsorption by up to 0.02 eV (1.3%), a wider cell (where the site was the same) by 0.03 eV (2.3%), and more held layers by 0.10 eV (7.1%), where the percentages are of those energies' mean size. By rev-vdW-DF2's static energies this ending would take up more Si even at the film's Si-poor limit, so a lone fragment here binds to a face that would probably be partly covered.", "method": "Plane-wave PAW DFT. rev-vdW-DF2 made the structures and vibrations, from starts that learned potentials proposed, and r²SCAN+rVV10, optB88-vdW and RPBE are single points on those structures. optB88-vdW is close kin to rev-vdW-DF2, so their agreement shows little, and RPBE has no dispersion, so it binds large fragments too weakly. A star marks what is adsorbed. Each fragment is alone in its cell on a clean face, where a film that grows is crowded and rough. Energies are electronic, with no zero-point energy unless they say so. The slab is Zr18Si36, with its lowest 30 atoms held, in a cell of 0.92 nm² by 25 Å, with a dipole correction. Its k-mesh is 2×2 shifted for structures and 3×3 for energies, which are extrapolated from a Gaussian smearing of 0.2 eV. Each energy had a search for lower electronic states. rev-vdW-DF2's also tested for a magnet, and the other methods have spin only where it found one. Free molecules and solids were relaxed in rev-vdW-DF2 too, in cells and meshes of their own, and each method has one cutoff for them and the slab. Atoms count as bonded within 1.22 times the sum of their covalent radii plus 0.1 Å, and hollows of different stacking aren't told apart. Wavenumbers are with the slab held still, so by the reduced mass the stretch of a bond to one of its atoms is too low, by up to about half where that atom is much the lighter.", "search": "The learned potential PET-MAD relaxed 112 starts, which were made by docking it at random sites. It then tried 64 changes to the lowest. Another learned potential relaxed 144 more starts. DFT relaxed 5 of the proposed structures.", "known_errors": ["Against 9 binding energies of H, O and small molecules on Ru, Rh and Ir, derived from measurements, the mean absolute error was 0.33 eV (29% of the mean size) in rev-vdW-DF2, 0.49 (43%) in r²SCAN+rVV10, 0.33 (29%) in optB88-vdW and 0.29 (25%) in RPBE. In rev-vdW-DF2, all of them were too strong. RPBE's error is mostly that of NH₃ and two alkanes, which it binds too weakly or not at all. In rev-vdW-DF2, 7 differences between them of over 0.2 eV (0.61 on average) were 25% off, and 100% had the right sign. So rev-vdW-DF2 missed our pass mark (0.2 eV and 25%, with differences under 50% off and 85% right in sign). Trends between faces are barely tested. No measured case had a halogen, a precursor or a large ligand, or was on Mo or a compound.", "A random 75 early fragments were searched again, about three times as hard and from another seed. In rev-vdW-DF2 that found a state over 0.1 eV lower (3% of a mean formation energy) in 6 of them, by at most 0.8 eV. The larger ones among them had had about 50 to 65 starts on PET-MAD, where later ones have 112."], "first_starts_that_became_something_else_on_PET-MAD": {"SiOCH3* + Cl*": 15, "CH3O* + SiCl*": 2, "CH3O* + Cl* + Si*": 1}, "formation_energy_eV": {"reaction": "CH4(g) + H2O(g) + SiH4(g) + HCl(g) → SiClOCH3* + 4 H2(g)", "rev-vdW-DF2": -1.47, "r²SCAN+rVV10": -1.51, "optB88-vdW": -1.52, "RPBE": -0.44, "range": "1.08 eV, 87% of their mean size (0.05 eV without RPBE)", "signs": "agree"}, "in_rev-vdW-DF2": {"bonded": "Si to 2 Si and 1 Zr", "bonds_to_the_slab_Å": {"Si6–Si(s)": [2.38, 2.42], "Si6–Zr(s)": [3.33]}, "own_bonds_Å": {"C1–H2": 1.1, "C1–H3": 1.1, "C1–H4": 1.1, "C1–O5": 1.43, "O5–Si6": 1.65, "Si6–Cl7": 2.11}, "bader_charge_e": -0.14, "bader_charges_e": {"C1": 0.48, "H2": 0.03, "H3": 0.03, "H4": 0.0, "O5": -1.36, "Si6": 1.43, "Cl7": -0.75}, "work_function_eV": {"clean": 4.95, "with_it": 4.71}, "d_band_centre_of_the_bonded_atoms_when_clean_eV": 1.29, "largest_move_of_a_slab_atom_Å": 0.12, "wavenumbers_cm-1": "36 51 67 78 88 106 159 190 280 341 468 721 1039 1130 1152 1421 1434 1445 2901 2978 3021", "poses_and_their_eV_above_it_on_the_structures_mesh": [["O to 1 Zr; Si to 2 Si and 2 Zr", -0.02], ["Si to 2 Si and 1 Zr", 0.0], ["O to 1 Zr; Si to 2 Si and 2 Zr", 0.01], ["Si to 2 Si and 2 Zr; Cl to 1 Zr", 0.1]], "structure_Å": "C1 0.00 0.00 2.91; H2 -0.67 0.81 3.23; H3 0.50 -0.43 3.79; H4 -0.59 -0.78 2.41; O5 0.96 0.57 2.02; Si6 2.05 -0.31 1.14; Cl7 3.29 -1.27 2.55; Zr(s) 3.87 -1.60 -1.34; Si(s) 3.19 1.01 -0.47; Si(s) 1.19 -1.93 -0.44"}, "run_times": ["a search for a fragment's poses with the learned potential PET-MAD (61 atoms): 316 s on 16 vCPUs (AMD EPYC).", "relaxations with a learned potential, and not DFT (61 atoms): 29 s on one shared H100.", "rev-vdW-DF2 relaxation of a slab, 6 runs (54 to 61 atoms): 18 to 534 s each on 16 vCPUs (AMD EPYC, Intel Xeon).", "rev-vdW-DF2 single point on a slab, with a search for lower electronic states, 4 runs (54 to 61 atoms): 11 to 177 s each on 16 vCPUs (AMD EPYC, Intel Xeon).", "r²SCAN+rVV10 single point on a slab, with a search for lower electronic states, 2 runs (54 to 61 atoms): 95 to 105 s each on 16 vCPUs (Intel Xeon).", "optB88-vdW single point on a slab, with a search for lower electronic states, 2 runs (54 to 61 atoms): 41 to 50 s each on 16 vCPUs (AMD EPYC, Intel Xeon).", "RPBE single point on a slab, with a search for lower electronic states, 2 runs (54 to 61 atoms): 16 to 22 s each on 16 vCPUs (AMD EPYC, Intel Xeon).", "rev-vdW-DF2 force constants of an adsorbate by finite differences in the DFT code, 2 runs (61 atoms): 178 to 874 s each on 16 vCPUs (AMD EPYC, Intel Xeon)."]}